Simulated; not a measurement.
{"series": "Knocking Hf, kicked with any ligands of its own, off amorphous HfO₂ with 6.7 OH per nm², along the normal, after a modification (added HF)", "what_changes": "the coverage, and with it the site", "about": "These values are gathered from the members' own records, and the series may have further members that aren't given here. A pair of members is compared in the methods that have both. The methods disagree on it if two put it in opposite orders, each by more than any stated margin, and it's otherwise too close to tell if one is within that margin. Signs are counted likewise. A percentage is null where the mean size is within the margin. Agreement between methods doesn't show that they're right.", "quantities": [{"quantity": "the least kick that takes it off, in eV", "methods_and_checks": ["Molecular dynamics in r²SCAN in VASP, on few k-points, with each threshold found to within 3%. Where surfaces are compared, each has one site, chosen for its few bonds to the host, and beside a foreign atom if any is. It needn't be the easiest site. A group's atoms all get the same velocity, and the threshold for a recoil of just one of them could be quite different. A sample was searched again in other functionals. Three thresholds in r²SCAN were checked against electron-beam damage. A threshold's largest part is the energy to free an atom, which was checked by 24 elements' cohesive energies, without zero-point or spin–orbit terms. In r²SCAN those are a mean of 0.36 eV (6%) off, and the differences between elements 0.51 eV (25%), of which 94% have the right sign. The three thresholds meet the marks that were set beforehand, and those differences miss theirs, of 20%. Neither check has a surface of this sort, so it's unchecked."], "members": [{"member": "none: Hf(OH) from atom 70, with 5 bonds to O", "note": "HfO(OH)₂ leaves. Its own record lists doubts.", "r²SCAN": 16.1}, {"member": "1 in the cell, or 0.8 per nm²: HfF(OH₂) from atom 63, with 5 bonds to O", "note": "HfF(OH)₃ leaves. Its own record lists doubts.", "r²SCAN": 12.2}, {"member": "2 in the cell, or 1.7 per nm²: HfF(OH) from atom 63, with 4 bonds to O", "note": "HfF(OH)₃ leaves. Its own record lists doubts.", "r²SCAN": 10.4}, {"member": "4 in the cell, or 3.3 per nm²: HfF(OH₂) from atom 63, with 5 bonds to F and O", "note": "HfF₂(OH)₂(OH₂) leaves. Its own record lists doubts.", "r²SCAN": 8.72}, {"member": "6 in the cell, or 5.0 per nm²: HfF₂(OH₂) from atom 93, with 4 bonds to F and O", "note": "HfF₃(OH) leaves. Its own record lists doubts.", "r²SCAN": 9.81}, {"member": "8 in the cell, or 6.7 per nm²: HfF from atom 79, with 6 bonds to F and O", "note": "HfF₃O leaves. Its own record lists doubts.", "r²SCAN": 21.5}]}, {"quantity": "the frozen removal energy, in eV", "methods_and_checks": ["In VASP, on few k-points. The energy to take the kicked atoms far away with every atom frozen, theirs and the slab's, as single points on the r²SCAN structure. The slab and the free atoms are each neutral, and each the lowest that a few starting spins led to. The other methods start from r²SCAN's electronic states, and only rVV10 has long-range dispersion. Nothing relaxes, so it's more than a desorption energy. It can't be measured."], "members": [{"member": "none: Hf(OH) from atom 70, with 5 bonds to O", "note": "Its own record lists doubts.", "r²SCAN": 19.89, "r²SCAN+rVV10": 20.29, "PBEsol": 19.57, "RPBE": 17.47, "HSE06": 19.91}, {"member": "1 in the cell, or 0.8 per nm²: HfF(OH₂) from atom 63, with 5 bonds to O", "note": "Its own record lists doubts.", "r²SCAN": 20.61, "r²SCAN+rVV10": 20.97, "PBEsol": 20.12, "RPBE": 17.92, "HSE06": 20.87}, {"member": "2 in the cell, or 1.7 per nm²: HfF(OH) from atom 63, with 4 bonds to O", "note": "Its own record lists doubts.", "r²SCAN": 15.92, "r²SCAN+rVV10": 16.25, "PBEsol": 15.64, "RPBE": 13.7, "HSE06": 15.88}, {"member": "4 in the cell, or 3.3 per nm²: HfF(OH₂) from atom 63, with 5 bonds to F and O", "note": "Its own record lists doubts.", "r²SCAN": 20.46, "r²SCAN+rVV10": 20.84, "PBEsol": 19.99, "RPBE": 17.74, "HSE06": 20.64}, {"member": "6 in the cell, or 5.0 per nm²: HfF₂(OH₂) from atom 93, with 4 bonds to F and O", "note": "Its own record lists doubts.", "r²SCAN": 15.62, "r²SCAN+rVV10": 16.06, "PBEsol": 15.04, "RPBE": 12.88, "HSE06": 15.88}, {"member": "8 in the cell, or 6.7 per nm²: HfF from atom 79, with 6 bonds to F and O", "note": "Its own record lists doubts.", "r²SCAN": 20.89, "r²SCAN+rVV10": 21.3, "PBEsol": 20.48, "RPBE": 18.13, "HSE06": 20.91}], "agreement": {"margin": 0.1, "all methods": {"on_each_member's_sign": {"agree": 6, "disagree": 0}, "on_each_pair's_order": {"agree": 13, "disagree": 0, "too_close_to_tell": 2}}, "r²SCAN+rVV10 against r²SCAN": {"on_each_member's_sign": {"agree": 6, "disagree": 0}, "on_each_pair's_order": {"agree": 15, "disagree": 0}, "mean_difference": 0.387, "mean_absolute_difference_as_percent_of_the_mean_size": 2.0, "mean_absolute_difference_in_changes_between_members_as_percent_of_their_mean_size": 1.8}, "PBEsol against r²SCAN": {"on_each_member's_sign": {"agree": 6, "disagree": 0}, "on_each_pair's_order": {"agree": 15, "disagree": 0}, "mean_difference": -0.425, "mean_absolute_difference_as_percent_of_the_mean_size": 2.2, "mean_absolute_difference_in_changes_between_members_as_percent_of_their_mean_size": 5.1}, "RPBE against r²SCAN": {"on_each_member's_sign": {"agree": 6, "disagree": 0}, "on_each_pair's_order": {"agree": 15, "disagree": 0}, "mean_difference": -2.59, "mean_absolute_difference_as_percent_of_the_mean_size": 13.7, "mean_absolute_difference_in_changes_between_members_as_percent_of_their_mean_size": 9.0}, "HSE06 against r²SCAN": {"on_each_member's_sign": {"agree": 6, "disagree": 0}, "on_each_pair's_order": {"agree": 13, "disagree": 0, "too_close_to_tell": 2}, "mean_difference": 0.117, "mean_absolute_difference_as_percent_of_the_mean_size": 0.7, "mean_absolute_difference_in_changes_between_members_as_percent_of_their_mean_size": 5.8}}}]}